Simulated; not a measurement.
{"property": "binding energies and charge levels of a defect pair", "host": "monoclinic HfO₂", "formula": "HfO2", "space_group": "P2_1/c", "defect": "C on a site of O next to Zr on a site of Hf", "symbol": "C_O–Zr_Hf", "method": "The defects' values and the gaps are calculated by DFT, and not measured. The main ones are the hybrid HSE06's, with PBE0's and r²SCAN's beside them where those were obtained. The program is the DFT code, a plane-wave PAW code, at 420 eV, with one mean-value k-point in each supercell. In every functional the cell is held at r²SCAN's lattice, and the host's sites and the distances between them are r²SCAN's. At each charge r²SCAN relaxed many starts in the small cell (sites, bonds made or broken, spins and random moves), and the best of those in the main cell. HSE06 then relaxed the best few at the charges that might be stable, with further starts where a carrier might settle on one atom. PBE0, whose gap is wider, relaxed HSE06's lowest states again. Charged cells have Kumagai and Oba's correction (Phys. Rev. B 89, 195205), by our own code, with the static permittivity. Band edges are the perfect crystal's in the same functional, a hybrid's from a coarse mesh plus r²SCAN's change to a fine one, and they aren't shifted to the measured gap. As a check of the size, r²SCAN's lowest structures were relaxed again in the large cell. There is no spin–orbit coupling, dispersion term or vibrational energy. Each run's spin is collinear and fixed. Open shells with no net spin were tried only on dangling bonds in a covalent crystal, or where some moments had turned over by themselves. Holes on separate anions were mostly tried only with parallel spins, so their net spin is undecided.", "known_error": "Against 60 measured levels of pairs, most of them in Si and none a deep one in an oxide, this method's HSE06 missed by 0.09 eV on average and by at most 0.42, so close levels or spins may be in the wrong order, and 14 of the 60 came out metastable or at or beyond a band's edge. Against 18 measured binding energies HSE06 missed by 0.21 eV on average and by at most 0.74, nearly always binding too strongly. Other functionals' values weren't checked against measurements. Levels in wide-gap oxides and nitrides are probably less sure, since they move with the share of exact exchange. The large cell moved about 95% of r²SCAN's levels and bindings by 0.09 eV or less, though it tends to move a layered host's further. Searching 61 defects again, with three times the random moves, found a lower state in HSE06 for 5 of them, by 0.2 to 0.5 eV, and at 7 of 183 stable charges.", "definitions": "The two parts are nearest neighbours of their kinds of site, except where an atom has left its site and joins them, and an interstitial lies beside its partner or on an atom beside it. A binding energy is the separate parts' energy less the pair's, so it's positive where they attract. At a fixed charge the parts share it in the cheapest way that their counted states allow, which may leave a hole (h⁺) or an electron (e⁻) to the crystal. At a given Fermi level each has its own stable charge, and electrons come and go at that level. A neutral defect is the lowest of its neutral state and its charged ones with their carriers given to the crystal, at the band's edge or self-trapped. Each charge has the lowest sites, shape and spin that were found for it, so a level may join states on unlike sites. Levels are thermodynamic. Stable charges, structures and unlabelled values are HSE06's. A level at or just beyond an edge is of a localised state, and may lie inside the real gap, above all where HSE06's is too narrow. Another functional's values are for the same charges, from its own valence band, and may lie outside its own gap. They're left out where no such state was obtained in it, or its lowest isn't counted. A state isn't counted if a carrier has over 30% of its weight spread on the far half of the atoms, so shallow, hydrogen-like levels are missing, and such a donor or acceptor shows as charged across the gap. Nor is one in which the host breaks down at an extreme charge, by joining its anions with more holes than the parts bring or by further atoms leaving their sites, though most that have a milder charge's shape do count, as do most pairs with v_O at +2. Such states weren't searched in full. A state's energy is its cell's less the perfect cell's, with its electrons exchanged at the valence band's top and no reservoir for its atoms. Its nearest atoms are in Å from its middle. An atom's moment is the spin in its share of the cell, which can be a neighbour's dangling bond's. A small v is a vacancy.", "notes_with_values_in_HSE06_unless_they_name_another_method": ["Some of these results are doubtful; see the notes after them."], "band_gap_eV": {"HSE06": 5.69, "PBE0": 6.45, "r2SCAN": 4.59}, "binding_energies": {"at_fixed_charge": [{"reaction": "C_O(+6) + Zr_Hf(0) → C_O–Zr_Hf(+6)", "binding_eV": {"HSE06": -0.01, "PBE0": 0.01, "r2SCAN": 0.0, "r2SCAN_in_the_large_cell": 0.01}}, {"reaction": "C_O(+4) + Zr_Hf(0) → C_O–Zr_Hf(+4)", "binding_eV": {"HSE06": 0.04, "PBE0": 0.04, "r2SCAN": 0.03, "r2SCAN_in_the_large_cell": 0.03}}, {"reaction": "C_O(+3) + Zr_Hf(0) → C_O–Zr_Hf(+3)", "binding_eV": {"HSE06": 0.05, "PBE0": 0.05, "r2SCAN": 0.05, "r2SCAN_in_the_large_cell": 0.03}}, {"reaction": "C_O(+1) + Zr_Hf(0) → C_O–Zr_Hf(+1)", "binding_eV": {"HSE06": 0.11, "PBE0": 0.11, "r2SCAN": 0.11, "r2SCAN_in_the_large_cell": 0.1}}, {"reaction": "C_O(-2) + Zr_Hf(0) → C_O–Zr_Hf(-2)", "binding_eV": {"HSE06": 0.11, "PBE0": 0.11, "r2SCAN": 0.11, "r2SCAN_in_the_large_cell": 0.11}}], "by_fermi_level_in_HSE06": [{"fermi_level": "the host's own trapped hole's", "reaction": "C_O(+6) + Zr_Hf(0) → C_O–Zr_Hf(+6)", "binding_eV": {"HSE06": -0.01}}, {"fermi_level": "mid-gap", "reaction": "C_O(+3) + Zr_Hf(0) + 2 e⁻ → C_O–Zr_Hf(+1)", "binding_eV": {"HSE06": 0.06}}, {"fermi_level": "the conduction band's bottom", "reaction": "C_O(-2) + Zr_Hf(-1) → C_O–Zr_Hf(-2) + e⁻", "binding_eV": {"HSE06": 0.0}}], "between_neutral_defects_in_HSE06": {"binding_eV": {"HSE06": 0.08}, "with_their_carriers_in_the_crystal": []}, "further_apart_in_r2SCAN": {"charge": -2, "about": "Some pairings beyond nearest neighbours, on the nearest pair's kinds of site, each relaxed once at its spin, with no search. A negative energy means that it's bound more strongly.", "pairings": [{"sites_apart_Å": 3.84, "energy_above_the_nearest_pair_eV": {"r2SCAN": 0.09}}, {"sites_apart_Å": 4.02, "energy_above_the_nearest_pair_eV": {"r2SCAN": 0.1}}, {"sites_apart_Å": 4.24, "energy_above_the_nearest_pair_eV": {"r2SCAN": 0.1}}, {"sites_apart_Å": 4.36, "energy_above_the_nearest_pair_eV": {"r2SCAN": 0.1}}, {"sites_apart_Å": 4.45, "energy_above_the_nearest_pair_eV": {"r2SCAN": 0.1}}, {"sites_apart_Å": 4.49, "energy_above_the_nearest_pair_eV": {"r2SCAN": 0.1}}, {"sites_apart_Å": 4.6, "energy_above_the_nearest_pair_eV": {"r2SCAN": 0.1}}, {"sites_apart_Å": 4.92, "energy_above_the_nearest_pair_eV": {"r2SCAN": 0.08}}]}}, "stable_charges_in_HSE06": [6, 4, 3, 1, -2], "charge_transition_levels": [{"transition": "(+6/+4)", "above_valence_band_eV": {"HSE06": 2.04, "PBE0": 2.43, "r2SCAN": 1.24, "r2SCAN_in_the_large_cell": 1.26}, "below_conduction_band_in_HSE06_eV": 3.65}, {"transition": "(+4/+3)", "above_valence_band_eV": {"HSE06": 2.61, "PBE0": 2.99, "r2SCAN": 1.73, "r2SCAN_in_the_large_cell": 1.76}, "below_conduction_band_in_HSE06_eV": 3.08}, {"transition": "(+3/+1)", "above_valence_band_eV": {"HSE06": 2.84, "PBE0": 3.22, "r2SCAN": 2.02, "r2SCAN_in_the_large_cell": 2.02}, "below_conduction_band_in_HSE06_eV": 2.85}, {"transition": "(+1/-2)", "above_valence_band_eV": {"HSE06": 2.97, "PBE0": 3.36, "r2SCAN": 2.19, "r2SCAN_in_the_large_cell": 2.2}, "below_conduction_band_in_HSE06_eV": 2.72}], "levels_of_metastable_charges_between": [{"transition": "(+6/+5)", "above_valence_band_eV": {"HSE06": 2.69, "r2SCAN": 1.89}, "below_conduction_band_in_HSE06_eV": 3.0}, {"transition": "(+5/+4)", "above_valence_band_eV": {"HSE06": 1.4, "r2SCAN": 0.6}, "below_conduction_band_in_HSE06_eV": 4.29}, {"transition": "(+3/+2)", "above_valence_band_eV": {"HSE06": 2.93, "r2SCAN": 2.08}, "below_conduction_band_in_HSE06_eV": 2.76}, {"transition": "(+2/+1)", "above_valence_band_eV": {"HSE06": 2.75, "r2SCAN": 1.97}, "below_conduction_band_in_HSE06_eV": 2.93}, {"transition": "(+1/0)", "above_valence_band_eV": {"HSE06": 3.1, "r2SCAN": 2.38}, "below_conduction_band_in_HSE06_eV": 2.58}, {"transition": "(0/-1)", "above_valence_band_eV": {"HSE06": 2.88, "r2SCAN": 1.97}, "below_conduction_band_in_HSE06_eV": 2.81}, {"transition": "(-1/-2)", "above_valence_band_eV": {"HSE06": 2.92, "r2SCAN": 2.22}, "below_conduction_band_in_HSE06_eV": 2.77}], "parts_alone": {"C_O": {"stable_charges_in_HSE06": [6, 4, 3, 1, -2], "charge_transition_levels": [{"transition": "(+6/+4)", "above_valence_band_eV": {"HSE06": 2.06, "PBE0": 2.44, "r2SCAN": 1.26, "r2SCAN_in_the_large_cell": 1.26}, "below_conduction_band_in_HSE06_eV": 3.62}, {"transition": "(+4/+3)", "above_valence_band_eV": {"HSE06": 2.62, "PBE0": 3.0, "r2SCAN": 1.74, "r2SCAN_in_the_large_cell": 1.76}, "below_conduction_band_in_HSE06_eV": 3.07}, {"transition": "(+3/+1)", "above_valence_band_eV": {"HSE06": 2.87, "PBE0": 3.25, "r2SCAN": 2.06, "r2SCAN_in_the_large_cell": 2.05}, "below_conduction_band_in_HSE06_eV": 2.82}, {"transition": "(+1/-2)", "above_valence_band_eV": {"HSE06": 2.97, "PBE0": 3.36, "r2SCAN": 2.19, "r2SCAN_in_the_large_cell": 2.2}, "below_conduction_band_in_HSE06_eV": 2.72}], "levels_of_metastable_charges_between": [{"transition": "(+6/+5)", "above_valence_band_eV": {"HSE06": 2.76, "r2SCAN": 1.94}, "below_conduction_band_in_HSE06_eV": 2.93}, {"transition": "(+5/+4)", "above_valence_band_eV": {"HSE06": 1.36, "r2SCAN": 0.58}, "below_conduction_band_in_HSE06_eV": 4.32}, {"transition": "(+3/+2)", "above_valence_band_eV": {"HSE06": 2.95, "PBE0": 3.33, "r2SCAN": 2.12, "r2SCAN_in_the_large_cell": 2.11}, "below_conduction_band_in_HSE06_eV": 2.74}, {"transition": "(+2/+1)", "above_valence_band_eV": {"HSE06": 2.79, "PBE0": 3.17, "r2SCAN": 1.99, "r2SCAN_in_the_large_cell": 1.99}, "below_conduction_band_in_HSE06_eV": 2.9}, {"transition": "(+1/0)", "above_valence_band_eV": {"HSE06": 3.08, "PBE0": 3.48, "r2SCAN": 2.31, "r2SCAN_in_the_large_cell": 2.32}, "below_conduction_band_in_HSE06_eV": 2.61}, {"transition": "(0/-1)", "above_valence_band_eV": {"HSE06": 2.87, "PBE0": 3.24, "r2SCAN": 1.99, "r2SCAN_in_the_large_cell": 2.0}, "below_conduction_band_in_HSE06_eV": 2.82}, {"transition": "(-1/-2)", "above_valence_band_eV": {"HSE06": 2.96, "PBE0": 3.36, "r2SCAN": 2.26, "r2SCAN_in_the_large_cell": 2.28}, "below_conduction_band_in_HSE06_eV": 2.73}]}, "Zr_Hf": {"stable_charges_in_HSE06": [0, -1], "charge_transition_levels": [{"transition": "(0/-1)", "above_valence_band_eV": {"HSE06": 5.58, "PBE0": 5.99, "r2SCAN": 4.71}, "below_conduction_band_in_HSE06_eV": 0.11}]}}, "states": [{"method": "HSE06", "charge": 6, "stable_for_fermi_levels_eV": [0.0, 2.04], "net_spin_μB": 0, "structure": "One Zr lies on a 7-fold site of Hf, with 7 O at 1.98 to 2.80 Å. One C lies between the sites, with 3 O at 1.26 to 1.28 Å and 1 Hf at 2.51 Å. A 3-fold site of O is empty, 4.77 Å from the Zr and 2.39 Å from the C. Those two atoms are 2.88 Å apart.", "energy_eV": {"HSE06": 11843.123}, "of_which_Kumagai_Oba_correction_eV": 2.893, "nearest_atoms": ["Zr 0.92 -1.97 1.24", "C -0.41 0.47 0.46", "O -0.21 -0.19 -0.61", "O -0.36 -0.13 1.58", "O -0.77 1.69 0.45", "O 1.50 -3.26 2.62", "O -0.89 -2.69 0.81", "O 1.87 -3.30 -0.01", "O -2.46 1.90 -2.47", "O 2.28 -0.69 0.14", "O 1.79 -0.71 2.80", "Hf -1.83 3.23 -0.96", "Hf -1.27 0.73 -3.72", "Hf 1.62 0.43 -1.55", "O 0.46 -0.22 -3.10", "Hf -2.51 0.87 1.77", "O -2.80 -0.59 0.24", "O 0.02 3.91 -0.69", "O -0.07 2.27 -4.24", "O 1.91 1.87 -0.05", "O -2.30 -0.73 -2.41"], "next_state_found": {"method": "HSE06", "higher_by_eV": {"HSE06": 0.16}, "net_spin_μB": 0, "structure": "One Zr lies on a 7-fold site of Hf, with 7 O at 2.02 to 2.45 Å. One C lies between the sites, with 4 O at 1.37 to 1.43 Å and 3 Hf at 2.61 to 2.72 Å. A 3-fold site of O is empty, 4.60 Å from the Zr and 2.54 Å from the C. Those two atoms are 2.89 Å apart. Of the host's other atoms, these have drawn apart: O–Hf from 2.16 to 3.02 Å, Hf–O from 2.14 to 2.88 Å and Hf–O from 2.14 to 2.90 Å."}}, {"method": "HSE06", "charge": 5, "stable_for_fermi_levels_eV": null, "net_spin_μB": 1, "structure": "One Zr lies on a 7-fold site of Hf, with 7 O at 2.00 to 2.66 Å and 1 C at 2.71 Å. One C lies between the sites, with 3 O at 1.35 to 1.36 Å, 2 Hf at 2.58 to 2.64 Å and 1 Zr at 2.71 Å. A 3-fold site of O is empty, 4.73 Å from the Zr and 2.49 Å from the C. Those two atoms are 2.71 Å apart. Its largest moments, in μB, are 0.57 on C, 0.10 on O and 0.10 on O.", "energy_eV": {"HSE06": 11845.809}, "of_which_Kumagai_Oba_correction_eV": 1.949}, {"method": "HSE06", "charge": 4, "stable_for_fermi_levels_eV": [2.04, 2.61], "net_spin_μB": 0, "structure": "One Zr lies on a 7-fold site of Hf, with 6 O at 2.07 to 2.23 Å and 1 C at 2.40 Å. One C lies between the sites, with 2 O at 1.29 to 1.31 Å, 1 Zr at 2.40 Å and 1 Hf at 2.63 Å. A 3-fold site of O is empty, 2.22 Å from the Zr and 2.14 Å from the C. Those two atoms are 2.40 Å apart.", "energy_eV": {"HSE06": 11847.204}, "of_which_Kumagai_Oba_correction_eV": 1.236, "nearest_atoms": ["Zr -0.88 -0.52 0.90", "C 0.52 -0.63 -1.04", "O 0.72 0.18 -2.03", "O 1.11 -1.78 -1.28", "O 0.84 -1.62 1.28", "O 0.07 0.50 2.44", "O -1.92 -1.92 2.06", "O -1.57 -1.91 -0.58", "O -2.40 0.72 1.85", "O -1.75 0.74 -0.72", "Hf 2.29 2.31 0.45", "Hf -0.51 2.02 -1.84", "O 1.30 2.73 -1.37", "Hf 2.82 -0.77 -2.30", "O 0.87 3.58 1.14", "O -1.00 -1.91 -3.16", "O 2.75 0.78 1.77", "O -1.44 3.35 -0.58", "O 3.19 0.69 -0.81"], "next_state_found": {"method": "HSE06", "higher_by_eV": {"HSE06": 0.26}, "net_spin_μB": 0, "structure": "One C lies between the sites, with 2 O at 1.29 to 1.30 Å, 3 Hf at 2.53 to 2.82 Å and 1 Zr at 2.64 Å. One Zr lies on a 7-fold site of Hf, with 6 O at 2.00 to 2.26 Å and 1 C at 2.64 Å. A 3-fold site of O is empty, 1.17 Å from the C and 2.25 Å from the Zr. Those two atoms are 2.64 Å apart. Of the host's other atoms, these have drawn apart: Hf–O from 2.14 to 2.83 Å and Hf–O from 2.14 to 3.01 Å."}}, {"method": "HSE06", "charge": 3, "stable_for_fermi_levels_eV": [2.61, 2.84], "net_spin_μB": 1, "structure": "One C lies between the sites, with 2 O at 1.37 to 1.39 Å, 2 Hf at 2.31 to 2.45 Å and 1 Zr at 2.62 Å. One Zr lies on a 7-fold site of Hf, with 6 O at 2.01 to 2.21 Å and 1 C at 2.62 Å. A 3-fold site of O is empty, 1.05 Å from the C and 2.21 Å from the Zr. Those two atoms are 2.62 Å apart. Of the host's other atoms, these have drawn apart: Hf–O from 2.14 to 3.10 Å. Its largest moments, in μB, are 0.54 on C, 0.11 on O and 0.10 on O.", "energy_eV": {"HSE06": 11849.809}, "of_which_Kumagai_Oba_correction_eV": 0.578, "nearest_atoms": ["C 0.60 0.84 0.41", "Zr -0.72 -0.81 -1.15", "O 0.54 1.00 -0.95", "O 0.78 2.01 1.14", "O 1.07 -1.67 -0.83", "O -1.32 -2.15 -2.57", "O -1.70 -2.21 0.05", "Hf 1.93 -1.13 1.03", "O -2.16 0.40 -0.11", "O -1.56 0.39 -2.75", "Hf -1.32 1.51 1.50", "O 3.02 0.46 -0.18", "O -0.31 0.78 3.19", "O 0.62 -2.49 1.74", "O 2.51 0.33 2.45", "Hf 2.40 1.98 -1.56"], "next_state_found": {"method": "HSE06", "higher_by_eV": {"HSE06": 0.27}, "net_spin_μB": 1, "structure": "One Zr lies on a 7-fold site of Hf, with 7 O at 2.08 to 2.28 Å. One C lies between the sites, with 2 O at 1.38 to 1.40 Å and 2 Hf at 2.31 to 2.40 Å. A 3-fold site of O is empty, 3.87 Å from the Zr and 1.10 Å from the C. Those two atoms are 2.90 Å apart. Its largest moments, in μB, are 0.59 on C, 0.10 on O and 0.10 on O."}}, {"method": "HSE06", "charge": 2, "stable_for_fermi_levels_eV": null, "net_spin_μB": 0, "structure": "One C lies 0.81 Å from a 3-fold site of O, with 1 O at 1.29 Å, 1 Zr at 2.19 Å and 2 Hf at 2.31 to 2.76 Å. One Zr lies 0.33 Å from a 7-fold site of Hf, with 6 O at 2.06 to 2.20 Å and 1 C at 2.19 Å. Those two atoms are 2.19 Å apart.", "energy_eV": {"HSE06": 11852.738}, "of_which_Kumagai_Oba_correction_eV": 0.243}, {"method": "HSE06", "charge": 1, "stable_for_fermi_levels_eV": [2.84, 2.97], "net_spin_μB": 1, "structure": "One Zr lies on a 7-fold site of Hf, with 6 O at 2.07 to 2.22 Å and 1 C at 2.14 Å. One C lies 0.89 Å from a 3-fold site of O, with 1 O at 1.44 Å, 1 Zr at 2.14 Å and 1 Hf at 2.21 Å. Those two atoms are 2.14 Å apart. Its largest moments, in μB, are 0.70 on C.", "energy_eV": {"HSE06": 11855.49}, "of_which_Kumagai_Oba_correction_eV": 0.03, "nearest_atoms": ["Zr -0.64 -0.85 -0.11", "C 0.64 0.85 0.11", "O 0.49 0.29 1.43", "O -1.21 -2.25 -1.53", "O 1.19 -1.83 0.23", "O -1.61 -2.28 1.17", "O -2.08 0.39 0.96", "O -1.56 0.32 -1.72", "Hf 2.49 1.93 -0.42", "O 3.15 0.40 0.92", "O 1.31 3.52 0.18", "Hf -0.97 1.52 2.54"], "next_state_found": {"method": "HSE06", "higher_by_eV": {"HSE06": 0.05}, "net_spin_μB": 1, "structure": "One C lies 0.90 Å from a 3-fold site of O, with 1 O at 1.39 Å, 1 Zr at 2.25 Å and 2 Hf at 2.30 to 2.49 Å. One Zr lies on a 7-fold site of Hf, with 6 O at 2.11 to 2.17 Å and 1 C at 2.25 Å. Those two atoms are 2.25 Å apart. Its largest moments, in μB, are 0.64 on C and 0.12 on O."}}, {"method": "HSE06", "charge": 0, "stable_for_fermi_levels_eV": null, "net_spin_μB": 0, "structure": "One C lies 0.38 Å from a 4-fold site of O, with 1 O at 1.56 Å, 1 Zr at 2.11 Å and 3 Hf at 2.21 to 2.28 Å. One Zr lies on a 7-fold site of Hf, with 6 O at 2.04 to 2.38 Å and 1 C at 2.11 Å. Those two atoms are 2.11 Å apart. Of the host's other atoms, these have drawn together: Hf–O from 3.57 to 2.84 Å. Of the host's other atoms, these have drawn apart: Hf–O from 2.05 to 2.72 Å.", "energy_eV": {"HSE06": 11858.594}, "of_which_Kumagai_Oba_correction_eV": 0}, {"method": "HSE06", "charge": -1, "stable_for_fermi_levels_eV": null, "net_spin_μB": 1, "structure": "One C lies on a 4-fold site of O, with 3 Hf at 2.15 to 2.27 Å, 1 Zr at 2.18 Å and 4 O at 2.66 to 2.68 Å. One Zr lies on a 7-fold site of Hf, with 6 O at 2.06 to 2.29 Å and 1 C at 2.18 Å. Those two atoms are 2.18 Å apart. Its largest moments, in μB, are 0.69 on C.", "energy_eV": {"HSE06": 11861.474}, "of_which_Kumagai_Oba_correction_eV": 0.157}, {"method": "HSE06", "charge": -2, "stable_for_fermi_levels_eV": [2.97, 5.69], "net_spin_μB": 0, "structure": "One C lies on a 4-fold site of O, with 1 Zr at 2.09 Å, 3 Hf at 2.10 to 2.16 Å and 3 O at 2.63 to 2.73 Å. One Zr lies on a 7-fold site of Hf, with 1 C at 2.09 Å and 6 O at 2.09 to 2.29 Å. Those two atoms are 2.09 Å apart.", "energy_eV": {"HSE06": 11864.393}, "of_which_Kumagai_Oba_correction_eV": 0.496, "nearest_atoms": ["C 0.76 0.53 -0.48", "Zr -0.76 -0.53 0.48", "O -2.02 0.92 1.29", "Hf 1.38 1.97 0.93", "Hf 1.78 -0.95 -1.61", "Hf -0.34 1.54 -2.05", "O -2.56 -1.72 0.20", "O -1.69 0.13 -1.37", "O -0.13 -2.07 1.95", "O 0.31 0.47 2.24", "O 0.27 -2.22 -0.66", "O 0.23 3.16 -0.70", "O 1.21 0.44 -3.17", "O 3.15 0.92 1.26"], "next_state_found": {"method": "HSE06", "higher_by_eV": {"HSE06": 0.04}, "net_spin_μB": 0, "structure": "One C lies on a 4-fold site of O, with 1 Zr at 2.10 Å, 3 Hf at 2.10 to 2.16 Å and 2 O at 2.62 to 2.68 Å. One Zr lies on a 7-fold site of Hf, with 6 O at 2.09 to 2.31 Å and 1 C at 2.10 Å. Those two atoms are 2.10 Å apart."}}], "search": {"charges_tried": [-4, -3, -2, -1, 0, 1, 2, 3, 4, 5, 6, 7, 8], "r2SCAN_relaxations_in_the_small_cell": 763, "r2SCAN_relaxations_in_the_main_cell": 73, "HSE06_relaxations": 42}, "host_crystal": {"lattice": "relaxed in r²SCAN", "primitive_cell_Å": ["5.1140 0.0000 -0.0063", "0.0000 5.1815 0.0000", "-0.8642 0.0000 5.2243"], "atoms_Å": ["Hf 0.8923 0.2168 1.5230", "Hf 3.3574 4.9648 3.6950", "Hf 3.7896 2.8075 1.0828", "Hf 0.4602 2.3740 4.1351", "O -0.1845 3.8465 2.7241", "O 4.4343 1.3350 2.4938", "O 4.0022 1.2557 5.1060", "O 0.2476 3.9258 0.1120", "O 1.6318 0.8613 3.4243", "O 2.6180 4.3202 1.7937", "O 2.1859 3.4521 4.4058", "O 2.0639 1.7294 0.8121"], "static_permittivity_in_r2SCAN_xx_yy_zz": [19.8, 18.3, 15.0], "supercells": {"small": {"atoms": 96, "nearest_image_Å": 10.6}, "main": {"atoms": 144, "nearest_image_Å": 12.4, "matrix": [[-1, 2, -1], [1, 2, 1], [2, -1, -1]], "k_point": [0.23, -0.23, -0.208]}, "large": {"atoms": 288, "nearest_image_Å": 15.9}}}, "notes_on_the_results": {"notes_with_values_in_HSE06_unless_they_name_another_method": ["C_O–Zr_Hf(+6) has rearranged so that its parts' sites are 4.52 Å apart, against 2.04 Å for the nearest such sites, so its binding and levels aren't those of a plain pair on nearest sites. One on neighbouring sites was 0.18 eV higher.", "C_O–Zr_Hf(+6) has a charge correction of 2.9 eV, so its energy is less sure.", "C_O–Zr_Hf(+6) fits a point charge poorly, so its correction may be off by 0.2 eV, by a rough estimate.", "C_O(+6) has more of the host's atoms off their sites than at -2, so its further carriers may be held by the rearranged host as much as by the defect.", "C_O(+6) has a charge correction of 3.3 eV, so its energy is less sure.", "C_O(+6) fits a point charge poorly, so its correction may be off by 0.2 eV, by a rough estimate.", "In HSE06 the host traps a hole by itself, 0.10 eV from the band's edge, so a further one that a defect holds no more than 0.05 eV deeper isn't counted."]}, "run_times": ["search of many r²SCAN relaxations, four at a time, in the small cell, 16 runs (96 atoms): 1,734 to 4,828 s each on 16 vCPUs (AMD EPYC, Intel Xeon).", "r²SCAN relaxation, in the main cell, 82 runs: 79 to 894 s each on 8 vCPUs (AMD EPYC, Intel Xeon).", "HSE06 band edges, in the primitive cell (12 atoms): 17 s on 32 vCPUs (AMD EPYC).", "r²SCAN band edges, in the primitive cell, 2 runs (12 atoms): 8 to 42 s each on 32 vCPUs (AMD EPYC).", "HSE06 relaxation, in the main cell, 43 runs: 7 to 32 s each on one H100.", "r²SCAN relaxation, in the large cell: 94 s on 32 vCPUs (AMD EPYC).", "r²SCAN relaxation, in the large cell, 5 runs: 7 to 15 s each on one H100.", "PBE0 relaxation, in the main cell, 6 runs: 7 to 13 s each on one H100.", "PBE0 band edges, in the primitive cell (12 atoms): 15 s on 32 vCPUs (AMD EPYC)."]}